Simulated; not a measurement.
{"formula": "KTlIn2Br4", "space_group": "P2/m", "property": "spin–orbit splittings at the band edges", "method": {"name": "r²SCAN with spin–orbit coupling", "program": "dft", "known_error": "In our tests on 11 semiconductors with no atom heavier than tellurium, r²SCAN's split-off energies were typically 5% under the measured ones (in Carrier and Wei, arXiv:cond-mat/0403409), while its gaps are usually too narrow, and its spin splittings have had only one test against measurement (Sakano et al., arXiv:1205.3005)."}, "notes": ["The bands, and so the gap, were made self-consistent with spin–orbit coupling, with no atom moved.", "The crystal has an inversion, which with time reversal keeps every level twofold, so no band's spins are split.", "Coordinates of k are in the reciprocal axes of the conventional cell.", "The remaining notes are on the crystal's structure and ground state.", "Without spin–orbit coupling, the gap in r²SCAN+rVV10 of a halide of Tl or Pb is typically about 10% too narrow.", "With spin–orbit coupling a gap in r²SCAN+rVV10 is usually too narrow, so it needn't be nearer the real one than the gap without."], "values": {"r²SCAN_gap_without_the_coupling_eV": 1.97, "r²SCAN_gap_with_the_coupling_eV": 1.8, "valence_top_at": "zone-boundary point k = (0.5, 0.5, −0.5)", "conduction_bottom_at": "zone-boundary point k = (0.5, 0.5, −0.5)", "valence_spin_splitting_meV": 0, "valence_spin_splitting_coefficient_α_eV_Å": 0, "conduction_spin_splitting_meV": 0, "conduction_spin_splitting_coefficient_α_eV_Å": 0}, "structure": {"cell": {"a": 8.059, "b": 4.629, "c": 8.055, "beta": 109.26}, "sites": [["K", "1a", 0, 0, 0], ["Tl", "1f", 0, 0.5, 0.5], ["In", "1e", 0.5, 0.5, 0], ["In", "1g", 0.5, 0, 0.5], ["Br", "2m", 0.2492, 0, 0.7541], ["Br", "2n", 0.2468, 0.5, 0.245]], "relaxed_in": "r²SCAN+rVV10", "starting_structure": "a calculated one from the Alexandria database"}, "ground_state": {"method": "r²SCAN+rVV10", "program": "dft", "energy_above_hull_meV_per_atom": 50, "magnetic_order": "none"}, "notes_on_the_results": {"notes": ["Without the coupling, neither edge is a threefold level that lies clear of the other bands, so no split-off energy is given."]}, "run_times": {"this_property": ["r²SCAN single point, 2 runs (8 atoms): 4 s (32 k-points) and 9 s (128 k-points) on 4 vCPUs (Intel Xeon).", "r²SCAN single point with band energies (8 atoms, 32 k-points, bands at 96 k-points): 6 s on 16 vCPUs (Intel Xeon).", "r²SCAN single point with band energies (8 atoms, 32 k-points, bands at 23 k-points): 9 s on 4 vCPUs (Intel Xeon).", "r²SCAN+SOC single point with band energies (8 atoms, 32 k-points, with a search for the band edges over many further k-points): 12 s on 16 vCPUs (Intel Xeon).", "Together these used 6.3 vCPU-minutes."]}}